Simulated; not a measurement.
{"series": "on Si₀.₅Ge₀.₅(100), with OH on each dimer's Si and H on its Ge, on alternate sides of the row: HfL₄ binds at O–H and loses L as HL", "what_changes": "the ligand L", "about": "These values are gathered from the members' own records, and the series may have further members that aren't given here. A pair of members is compared in the methods that have both. The methods disagree on it if two put it in opposite orders, each by more than any stated margin, and it's otherwise too close to tell if one is within that margin. Signs are counted likewise. A percentage is null where the mean size is within the margin. Agreement between methods doesn't show that they're right.", "quantities": [{"quantity": "the largest rise on the whole way from the reactants to the products, any desorption included, in eV", "methods_and_checks": ["Plane-wave PAW DFT on slabs in the DFT code, with no zero-point terms. A learned potential proposed the structures, r²SCAN+rVV10 converged them, and any other method is a single point on those. This sort of step missed our check against measurements. Against 4 measured apparent activation energies, of silanes with silica's OH and of water with Al–CH₃, with zero-point terms added, r²SCAN+rVV10 was off by 0.27 eV on average (31% of their mean size), and too low in 2. On the same structures the error was 0.26 eV (30%) in HSE06-D3(BJ), 0.28 eV (33%) in rev-vdW-DF2, 0.48 eV (56%) in RPBE. Of 5 differences over 0.3 eV between those cases, r²SCAN+rVV10 had the right sign in 3, and was off by 0.45 eV (55%) on average. One reference was measured in supercritical CO₂, and one is our slope through two measured rates. No barrier of a metal precursor, or on a nitride, was checked. As a rough test of energies, one molecule's ligand exchanges in r²SCAN+rVV10 released this share of a whole cycle's measured heat, which includes the film's condensation: 72% for Al₂O₃. RPBE has no dispersion term, so can put a state that dispersion binds, as it does a large adsorbed molecule, far too high. The methods' agreement is therefore also counted without it."], "members": [{"member": "Cl", "r²SCAN+rVV10": 0.81, "HSE06-D3(BJ)": 0.78, "rev-vdW-DF2": 0.67, "RPBE": 0.68, "ωB97M-V": 0.9}, {"member": "NMe₂", "note": "No saddle was found.", "r²SCAN+rVV10": 0.94, "HSE06-D3(BJ)": 0.86, "rev-vdW-DF2": 0.81, "RPBE": 0.0, "ωB97M-V": 1.01}], "agreement": {"margin": 0.03, "all methods but RPBE": {"on_each_member's_sign": {"agree": 2, "disagree": 0}, "on_each_pair's_order": {"agree": 1, "disagree": 0}}, "all methods": {"on_each_member's_sign": {"agree": 1, "disagree": 0, "too_close_to_tell": 1}, "on_each_pair's_order": {"agree": 0, "disagree": 1}}, "HSE06-D3(BJ) against r²SCAN+rVV10": {"on_each_member's_sign": {"agree": 2, "disagree": 0}, "on_each_pair's_order": {"agree": 1, "disagree": 0}, "mean_difference": -0.055, "mean_absolute_difference_as_percent_of_the_mean_size": 6.3, "mean_absolute_difference_in_changes_between_members_as_percent_of_their_mean_size": 38.5}, "rev-vdW-DF2 against r²SCAN+rVV10": {"on_each_member's_sign": {"agree": 2, "disagree": 0}, "on_each_pair's_order": {"agree": 1, "disagree": 0}, "mean_difference": -0.135, "mean_absolute_difference_as_percent_of_the_mean_size": 15.4, "mean_absolute_difference_in_changes_between_members_as_percent_of_their_mean_size": 7.7}, "ωB97M-V against r²SCAN+rVV10": {"on_each_member's_sign": {"agree": 2, "disagree": 0}, "on_each_pair's_order": {"agree": 1, "disagree": 0}, "mean_difference": 0.08, "mean_absolute_difference_as_percent_of_the_mean_size": 9.1, "mean_absolute_difference_in_changes_between_members_as_percent_of_their_mean_size": 15.4}, "RPBE against r²SCAN+rVV10": {"on_each_member's_sign": {"agree": 1, "disagree": 0, "too_close_to_tell": 1}, "on_each_pair's_order": {"agree": 0, "disagree": 1}, "mean_difference": -0.535, "mean_absolute_difference_as_percent_of_the_mean_size": 61.1, "mean_absolute_difference_in_changes_between_members_as_percent_of_their_mean_size": 623.1}}}, {"quantity": "the reaction energy, in eV", "methods_and_checks": ["Plane-wave PAW DFT on slabs in the DFT code, with no zero-point terms. A learned potential proposed the structures, r²SCAN+rVV10 converged them, and any other method is a single point on those. This sort of step missed our check against measurements. Against 4 measured apparent activation energies, of silanes with silica's OH and of water with Al–CH₃, with zero-point terms added, r²SCAN+rVV10 was off by 0.27 eV on average (31% of their mean size), and too low in 2. On the same structures the error was 0.26 eV (30%) in HSE06-D3(BJ), 0.28 eV (33%) in rev-vdW-DF2, 0.48 eV (56%) in RPBE. Of 5 differences over 0.3 eV between those cases, r²SCAN+rVV10 had the right sign in 3, and was off by 0.45 eV (55%) on average. One reference was measured in supercritical CO₂, and one is our slope through two measured rates. No barrier of a metal precursor, or on a nitride, was checked. As a rough test of energies, one molecule's ligand exchanges in r²SCAN+rVV10 released this share of a whole cycle's measured heat, which includes the film's condensation: 72% for Al₂O₃. RPBE has no dispersion term, so can put a state that dispersion binds, as it does a large adsorbed molecule, far too high. The methods' agreement is therefore also counted without it."], "members": [{"member": "Cl", "r²SCAN+rVV10": -0.38, "HSE06-D3(BJ)": -0.56, "rev-vdW-DF2": -0.38, "RPBE": 0.06, "ωB97M-V": -0.45}, {"member": "NMe₂", "r²SCAN+rVV10": -1.52, "HSE06-D3(BJ)": -1.65, "rev-vdW-DF2": -1.42, "RPBE": -0.77, "ωB97M-V": -1.59}], "agreement": {"margin": 0.03, "all methods but RPBE": {"on_each_member's_sign": {"agree": 2, "disagree": 0}, "on_each_pair's_order": {"agree": 1, "disagree": 0}}, "all methods": {"on_each_member's_sign": {"agree": 1, "disagree": 1}, "on_each_pair's_order": {"agree": 1, "disagree": 0}}, "HSE06-D3(BJ) against r²SCAN+rVV10": {"on_each_member's_sign": {"agree": 2, "disagree": 0}, "on_each_pair's_order": {"agree": 1, "disagree": 0}, "mean_difference": -0.155, "mean_absolute_difference_as_percent_of_the_mean_size": 16.3, "mean_absolute_difference_in_changes_between_members_as_percent_of_their_mean_size": 4.4}, "rev-vdW-DF2 against r²SCAN+rVV10": {"on_each_member's_sign": {"agree": 2, "disagree": 0}, "on_each_pair's_order": {"agree": 1, "disagree": 0}, "mean_difference": 0.05, "mean_absolute_difference_as_percent_of_the_mean_size": 5.3, "mean_absolute_difference_in_changes_between_members_as_percent_of_their_mean_size": 8.8}, "ωB97M-V against r²SCAN+rVV10": {"on_each_member's_sign": {"agree": 2, "disagree": 0}, "on_each_pair's_order": {"agree": 1, "disagree": 0}, "mean_difference": -0.07, "mean_absolute_difference_as_percent_of_the_mean_size": 7.4, "mean_absolute_difference_in_changes_between_members_as_percent_of_their_mean_size": 0.0}, "RPBE against r²SCAN+rVV10": {"on_each_member's_sign": {"agree": 1, "disagree": 1}, "on_each_pair's_order": {"agree": 1, "disagree": 0}, "mean_difference": 0.595, "mean_absolute_difference_as_percent_of_the_mean_size": 62.6, "mean_absolute_difference_in_changes_between_members_as_percent_of_their_mean_size": 27.2}}}]}